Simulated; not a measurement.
{"formula": "HgCd3Cl8", "space_group": "R-3m", "property": "point defect", "of": {"defect": "Hg on Cd's site"}, "method": {"name": "HSE06 supercell at one k-point, with the atoms held where r²SCAN+rVV10 left them after a search in PBEsol, and corrected for its size", "program": "VASP 6.6.1, with our DFT code for the band gap and the permittivities, and pydefect 0.10.1 for the correction"}, "notes": ["Charges from +2 to −2 were calculated, in a supercell of 48 atoms whose images lie 10.6 Å apart. There, at one mean-value k-point, away from Γ, VASP relaxed 18 defect structures with PBEsol, and then, with r²SCAN+rVV10, the best at each charge that the defect held. A relaxation stops, often at its first step in the second functional, once it is predicted to gain under 4 meV more in the first or 8 meV in the second, and that gain is counted. One that runs out of steps may have up to 50 meV left. The size correction (after Kumagai and Oba) uses a static permittivity of 4.0 to 8.5 by axis.", "An electron that might trap itself beside it wasn't sought.", "The remaining notes are on the crystal's structure and ground state.", "The gap of a halide in r²SCAN+rVV10 is typically 25 to 35% too narrow, by our tests."], "caution": "Some of these results are doubtful; see the notes after them.", "structure": {"cell": {"a": 7.7, "c": 17.432}, "sites": [["Hg", "3a", 0, 0, 0], ["Cd", "9e", 0.5, 0, 0], ["Cl", "6c", 0, 0, 0.2511], ["Cl", "18h", 0.1641, 0.8359, 0.5838]], "relaxed_in": "r²SCAN+rVV10", "starting_structure": "a calculated one from the Alexandria database"}, "values": {"stable_charges": null, "transition_levels": null}, "ground_state": {"method": "r²SCAN+rVV10", "program": "our DFT code", "energy_above_hull_meV_per_atom": 8, "magnetic_order": "none"}, "notes_on_the_results": {"notes": ["VASP then ran HSE06 on four of the defect's structures and on the perfect cell, with the atoms held. Those are the states that were stable in r²SCAN or might become so, and the hybrid hasn't tested any other charge. The valence-band top is the perfect cell's highest level, moved by r²SCAN's step from its k-point to the true top, and the gap of 3.8 eV is HSE06's by our DFT code. These values leave out spin–orbit coupling, which narrows the ground state's gap by 0.04 eV.", "Its levels in HSE06 aren't settled, since the study in r²SCAN, with self-interaction taken out, traps a hole on it, and the hybrid binds it less than that study does, and by under 0.6 eV if at all, on a structure from that study.", "Counting from the valence-band top, the study from r²SCAN+rVV10's energies, in the same gap, has (+1/0) at 0.49 eV; (0/−2) at 3.57 eV. That study's energy at a charge of +1 isn't plain r²SCAN's, whose self-interaction tends to spread a carrier. The trapped hole's energy is taken from its orbital, as calculated in the same structure without that carrier. Not all of that study's levels are settled.", "These further numbers aren't settled. By HSE06's own states, at +1, 0, −1 and −2, (+1/0) lies 0.03 eV above the valence-band top, and (0/−2) lies 0.10 eV below the conduction-band bottom. The energy of so spread a hole depends on the cell. At its one k-point, the perfect crystal's highest filled level lies 0.09 eV below the valence-band top, and the hole gains up to 0.11 eV by exchange with itself."], "on_the_method": {"known_error": "This sort of defect wasn't checked systematically, but donors' levels deeper than 0.1 eV were 0.3 eV from measured ones on average, and anion vacancies' 0.5 eV."}}, "run_times": {"this_property": ["Our DFT code, r²SCAN single point, 2 runs (12 atoms): 9 s (50 k-points) and 17 s (5×5×5 k-mesh) on 4 vCPUs (Intel Xeon).", "Our DFT code, r²SCAN single point with band energies, 3 runs (12 atoms): from 5 s (50 k-points, bands at 4 k-points) to 10 s (50 k-points, bands at 49 k-points) on 4 vCPUs, summing to 23 s.", "Our DFT code, HSE06 single point with band energies (12 atoms, 50 k-points, bands at 1 k-point): 35 s on 16 vCPUs (AMD EPYC).", "Our DFT code, r²SCAN DFPT Γ-point phonons, permittivity and Born charges with their ground state (12 atoms, 4×4×4 k-mesh, further k-points of its own for the field's response): 29 s on 16 vCPUs (AMD EPYC).", "pydefect, finite-size charge corrections, 28 runs: 2 to 4 s each on 4 vCPUs, summing to 74 s.", "Its runs, timed or not, include those on the perfect crystal, and the semilocal search for the defect's structures."]}}